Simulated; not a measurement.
{"formula": "CsMgH3", "space_group": "R-3m", "property": "point defect", "of": {"defect": "interstitial Cs"}, "method": {"name": "HSE06 supercell at one k-point, with the atoms held where r²SCAN left them after a search in PBEsol, and corrected for its size", "program": "VASP 6.6.1, with our DFT code for the band gap and the permittivities, and pydefect 0.10.1 for the correction"}, "notes": ["Charges from +1 to −1 were calculated, in a supercell of 60 atoms whose images lie 10.3 Å apart. There, at one mean-value k-point, away from Γ, VASP relaxed seven defect structures with PBEsol, and then, with r²SCAN, the best at each charge that the defect held. A relaxation stops, often at its first step in the second functional, once it is predicted to gain under 4 meV more in the first or 8 meV in the second, and that gain is counted. One that runs out of steps may have up to 50 meV left. The size correction (after Kumagai and Oba) uses a static permittivity of 7.9.", "Only its likeliest places were calculated, so a lower one may have been missed. Only the nearest neighbours are listed, so longer bonds may be left out.", "The remaining notes are on the crystal's structure and ground state.", "The measured crystal that matches it was made under high pressure, and may be only metastable at normal pressure.", "The gap in r²SCAN is typically 20 to 30% too narrow, by our tests."], "caution": "Some of these results are doubtful; see the notes after them.", "values": {"host_band_gap_eV": 3.67, "stable_charges": [1, 0], "further_charges_may_be_stable": true, "transition_levels": [{"charges": "+1/0", "above_valence_band_eV": 3.59, "below_conduction_band_eV": 0.09, "kind": "shallow donor"}]}, "structure": {"cell": {"a": 6.232, "c": 22.249}, "sites": [["Cs", "3a", 0, 0, 0], ["Cs", "6c", 0, 0, 0.2132], ["Mg", "3b", 0, 0, 0.5], ["Mg", "6c", 0, 0, 0.3791], ["H", "9e", 0.5, 0, 0], ["H", "18h", 0.1362, 0.8638, 0.5591]], "relaxed_in": "r²SCAN", "starting_structure": "a measured one, of the deuterated compound, from the Crystallography Open Database"}, "ground_state": {"method": "r²SCAN", "program": "our DFT code", "energy_above_hull_meV_per_atom": 0, "magnetic_order": "none"}, "notes_on_the_results": {"notes": ["VASP then ran HSE06 on two of the defect's structures and on the perfect cell, with the atoms held. Those are the states that were stable in r²SCAN or might become so, and the hybrid hasn't tested any other charge. The valence-band top is the perfect cell's highest level, moved by r²SCAN's step from its k-point to the true top, and the gap of 3.7 eV is HSE06's by our DFT code.", "As the Fermi level rises through the gap, the defect's charge goes from +1 to 0. (+1/0) is shallow: no deeper state of its electron was found, and a hydrogen-like model with a calculated band mass of 0.4 free-electron masses binds it by roughly 0.087 eV. No negative state was found to be stable in the gap (but no starting structure put a second electron into the first one's distortion).", "Counting from the valence-band top, the study from r²SCAN's energies, in the same gap, has (+1/0) at 3.57 eV. That study's energy at a charge of 0 isn't plain r²SCAN's, whose self-interaction tends to spread a carrier. The trapped electron's energy is taken from its orbital, as calculated in the same structure without that carrier. Not all of that study's levels are settled.", "At a charge of +1, it has 3 H at 2.47 Å, and one Cs atom has moved 1.5 Å away from it.", "A shallow level's depth isn't the hybrid's own, since the model takes its mass and permittivity from the study in r²SCAN. HSE06 often makes so wide a gap too narrow, by a few tenths of an eV or, in the widest, by over 2 eV, so levels may lie further from one edge or both than is given, and one just inside the true gap may be missed.", "Another form of this crystal is 3 meV per atom lower, so this one may be unstable to a distortion that this supercell can't hold."], "on_the_method": {"known_error": "This sort of defect wasn't checked systematically, but donors' levels deeper than 0.1 eV were 0.3 eV from measured ones on average, and anion vacancies' 0.5 eV."}}, "run_times": {"this_property": ["Our DFT code, r²SCAN single point (15 atoms, 49 k-points): 6 s on 4 vCPUs (Intel Xeon).", "Our DFT code, HSE06 single point with band energies (15 atoms, 25 k-points, bands at 2 k-points): 21 s on 16 vCPUs (AMD EPYC).", "Our DFT code, r²SCAN single point with band energies (15 atoms, 108 k-points, bands at 4 k-points): 10 s on 4 vCPUs (Intel Xeon).", "Our DFT code, r²SCAN DFPT Γ-point phonons, permittivity and Born charges with their ground state (15 atoms, 49 k-points, further k-points of its own for the field's response): 17 s on 16 vCPUs (AMD EPYC).", "pydefect, finite-size charge corrections, 14 runs: 2 to 4 s each on 4 vCPUs, summing to 36 s.", "Its runs, timed or not, include those on the perfect crystal, and the semilocal search for the defect's structures."]}}